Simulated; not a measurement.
{"formula": "CsHgSbTe3", "space_group": "Cmc2_1", "property": "Mössbauer parameters", "of": {"nucleus": "121Sb"}, "method": {"name": "r²SCAN+rVV10", "program": "dft", "known_error": "In our tests its isomer shifts missed 16 measured ones by 0.5 mm/s on average, and its quadrupole couplings missed 83 measured ones of various elements, three of them Sb's, by 10% in the median."}, "notes": ["The parameters are for atoms at rest. Velocities are for the γ ray of 37.13 keV. The coupling is eQVzz, for the ground level's tabulated quadrupole moment Q of −543 mb (Stone, IAEA, INDC(NDS)-0833, 2021).", "The isomer shift is against InSb, from the density at the nucleus by a straight line that is fitted to the measured shifts of 16 sites. In our tests that line put InSb itself at +0.47 mm/s, and not at zero. How well it ranks similar crystals hasn't been tested.", "Spin–orbit coupling is left out, which can move the gradients at and beside Hg, Sb and Te. In our tests it moved some heavy elements' by next to nothing, and Bi's in Bi₂Se₃ by over half.", "The remaining notes are on the crystal's structure and ground state.", "Without spin–orbit coupling, a narrow gap in r²SCAN+rVV10 of a compound of Sb, Te, Hg or Tl can be too wide as well as too narrow."], "values": {"sites": {"Sb": {"isomer_shift_mm_per_s": -6.46, "quadrupole_coupling_mm_per_s": 1.03, "Vzz_1e21_V_per_m2": -2.35, "asymmetry": 0.34, "Vzz_axis": "towards a neighbouring Te"}}}, "structure": {"cell": {"a": 4.517, "b": 16.417, "c": 11.837}, "sites": [["Cs", "4a", 0, 0.2514, 0], ["Hg", "4a", 0, 0.4469, 0.4952], ["Sb", "4a", 0, 0.0058, 0.7424], ["Te", "4a", 0, 0.0584, 0.5076], ["Te", "4a", 0, 0.3695, 0.2858], ["Te", "4a", 0, 0.376, 0.7115]], "relaxed_in": "r²SCAN+rVV10", "starting_structure": "a calculated one, made by putting other elements into a structure from the Materials Project or the Crystallography Open Database and relaxing it with the learned potential PET-OMat"}, "ground_state": {"method": "r²SCAN+rVV10", "program": "dft", "energy_above_hull_meV_per_atom": 0, "magnetic_order": "none"}, "notes_on_the_results": {"notes": ["By Löwdin's projections, Sb's valence shell holds 1.93 s and 2.67 p electrons, of which the p orbital along the axis of Vzz holds 0.89 electrons, and the two across it 0.89 each on average. These counts move charge from anions to cations, so they compare only between sites with like neighbours, and to about 0.03 electron. In our tests an imbalance of under 0.2 electron followed the gradient poorly. In a few test crystals an s electron was worth about −19 mm/s of shift, and a p electron +1."]}, "run_times": {"this_property": ["r²SCAN+rVV10 single point with electric field gradients (12 atoms, 96 k-points): 31 s on 4 vCPUs (AMD EPYC).", "r²SCAN+rVV10 single point (12 atoms, 96 k-points): 48 s on 4 vCPUs (AMD EPYC).", "Together these used 5.3 vCPU-minutes."]}}